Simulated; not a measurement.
{"formula": "Sr2GeO4", "space_group": "P2_1/c", "property": "Raman spectrum", "method": {"name": "harmonic modes at Γ, from force constants, Born charges and Raman tensors by perturbation theory in r²SCAN, with Placzek's formula for a powder's areas at 532 nm and 300 K, off resonance", "program": "The DFT code, with our own scripts for the modes, their symmetries and their areas", "known_error": "In our tests on 40 insulators, half of 110 measured Raman lines were met within 1.4%, and nine in ten within 7%; the line of largest area was the one that is measured strongest in 8 of 10 crystals (whose spectra we took from memory), and no efficiency was set against a measured one."}, "notes": ["Strongest means of largest area. Widths aren't calculated, and a narrow line may stand taller.", "Only a few kinds of bond are examined in naming a mode's motion, so it may also stretch others.", "The remaining notes are on the crystal's structure and ground state.", "The gap in r²SCAN is typically 20 to 30% too narrow, by our tests."], "structure": {"cell": {"a": 5.843, "b": 7.218, "c": 11.095, "beta": 116.92}, "sites": [["Sr", "4e", 0.0193, 0.0028, 0.3002], ["Sr", "4e", 0.2994, 0.6535, 0.571], ["Ge", "4e", 0.347, 0.217, 0.5821], ["O", "4e", 0.1437, 0.1693, 0.1379], ["O", "4e", 0.2653, 0.1709, 0.9253], ["O", "4e", 0.2754, 0.5176, 0.061], ["O", "4e", 0.3268, 0.7472, 0.3081]], "relaxed_in": "r²SCAN", "starting_structure": "a calculated one from the Materials Project"}, "values": {"lines_allowed_by_symmetry": 42, "strongest_line_cm-1": 780, "strongest_line_percent_of_area": 29, "strongest_line_efficiency_1e-9_per_cm_per_sr": 72, "total_efficiency_1e-9_per_cm_per_sr": 240, "lines": [{"frequency_cm-1": 66, "symmetry": "Bg", "area_percent_of_strongest": 1, "kinetic_energy_and_motion": "Sr 69%, O 19%"}, {"frequency_cm-1": 84, "symmetry": "Ag", "area_percent_of_strongest": 2, "kinetic_energy_and_motion": "Sr 62%, O 25%"}, {"frequency_cm-1": 98, "symmetry": "Ag", "area_percent_of_strongest": 2, "kinetic_energy_and_motion": "Sr 81%"}, {"frequency_cm-1": 103, "symmetry": "Bg", "area_percent_of_strongest": 1, "kinetic_energy_and_motion": "Sr 84%"}, {"frequency_cm-1": 108, "symmetry": "Ag", "area_percent_of_strongest": 6, "kinetic_energy_and_motion": "Sr 58%, Ge 21%, O 21%"}, {"frequency_cm-1": 109, "symmetry": "Bg", "area_percent_of_strongest": "<1", "kinetic_energy_and_motion": "Sr 65%, Ge 22%"}, {"frequency_cm-1": 113, "symmetry": "Ag", "area_percent_of_strongest": 4, "kinetic_energy_and_motion": "Sr 81%"}, {"frequency_cm-1": 114, "symmetry": "Bg", "area_percent_of_strongest": "<1", "kinetic_energy_and_motion": "Sr 72%, Ge 16%"}, {"frequency_cm-1": 123, "symmetry": "Ag", "area_percent_of_strongest": 7, "kinetic_energy_and_motion": "Sr 70%, O 27%"}, {"frequency_cm-1": 127, "symmetry": "Ag", "area_percent_of_strongest": 3, "kinetic_energy_and_motion": "Sr 59%, O 32%"}, {"frequency_cm-1": 134, "symmetry": "Ag", "area_percent_of_strongest": 8, "kinetic_energy_and_motion": "Sr 68%, Ge 17%, O 16%"}, {"frequency_cm-1": 137, "symmetry": "Bg", "area_percent_of_strongest": 2, "kinetic_energy_and_motion": "Sr 61%, Ge 22%, O 16%"}, {"frequency_cm-1": 158, "symmetry": "Bg", "area_percent_of_strongest": "<1", "kinetic_energy_and_motion": "Sr 49%, O 30%, Ge 21%"}, {"frequency_cm-1": 168, "symmetry": "Ag", "area_percent_of_strongest": "<1", "kinetic_energy_and_motion": "O 35%, Ge 34%, Sr 31%; shifts GeO₄ groups"}, {"frequency_cm-1": 177, "symmetry": "Bg", "area_percent_of_strongest": 5, "kinetic_energy_and_motion": "O 72%; turns GeO₄ groups"}, {"frequency_cm-1": 182, "symmetry": "Ag", "area_percent_of_strongest": 11, "kinetic_energy_and_motion": "O 42%, Ge 32%, Sr 27%"}, {"frequency_cm-1": 190, "symmetry": "Bg", "area_percent_of_strongest": "<1", "kinetic_energy_and_motion": "Sr 67%, O 21%"}, {"frequency_cm-1": 198, "symmetry": "Bg", "area_percent_of_strongest": "<1", "kinetic_energy_and_motion": "O 43%, Sr 34%, Ge 23%"}, {"frequency_cm-1": 200, "symmetry": "Ag", "area_percent_of_strongest": 12, "kinetic_energy_and_motion": "O 91%; turns GeO₄ groups"}, {"frequency_cm-1": 205, "symmetry": "Ag", "area_percent_of_strongest": 2, "kinetic_energy_and_motion": "Sr 41%, O 34%, Ge 25%; shifts GeO₄ groups"}, {"frequency_cm-1": 208, "symmetry": "Bg", "area_percent_of_strongest": 3, "kinetic_energy_and_motion": "O 42%, Sr 40%, Ge 17%"}, {"frequency_cm-1": 217, "symmetry": "Bg", "area_percent_of_strongest": "<1", "kinetic_energy_and_motion": "O 60%, Sr 24%, Ge 16%"}, {"frequency_cm-1": 237, "symmetry": "Bg", "area_percent_of_strongest": 5, "kinetic_energy_and_motion": "O 88%; turns GeO₄ groups"}, {"frequency_cm-1": 241, "symmetry": "Ag", "area_percent_of_strongest": 8, "kinetic_energy_and_motion": "O 84%; turns GeO₄ groups"}, {"frequency_cm-1": 293, "symmetry": "Ag", "area_percent_of_strongest": 9, "kinetic_energy_and_motion": "O 95%; bends GeO₄ groups"}, {"frequency_cm-1": 325, "symmetry": "Bg", "area_percent_of_strongest": 5, "kinetic_energy_and_motion": "O 91%; bends GeO₄ groups"}, {"frequency_cm-1": 342, "symmetry": "Ag", "area_percent_of_strongest": 8, "kinetic_energy_and_motion": "O 98%; bends GeO₄ groups"}, {"frequency_cm-1": 343, "symmetry": "Bg", "area_percent_of_strongest": 7, "kinetic_energy_and_motion": "O 96%; bends GeO₄ groups"}, {"frequency_cm-1": 370, "symmetry": "Ag", "area_percent_of_strongest": 6, "kinetic_energy_and_motion": "O 80%, Ge 19%; bends GeO₄ groups"}, {"frequency_cm-1": 391, "symmetry": "Bg", "area_percent_of_strongest": "<1", "kinetic_energy_and_motion": "O 84%; bends GeO₄ groups"}, {"frequency_cm-1": 394, "symmetry": "Bg", "area_percent_of_strongest": 2, "kinetic_energy_and_motion": "O 81%, Ge 15%; bends GeO₄ groups"}, {"frequency_cm-1": 396, "symmetry": "Ag", "area_percent_of_strongest": 13, "kinetic_energy_and_motion": "O 83%, Ge 17%; bends GeO₄ groups"}, {"frequency_cm-1": 398, "symmetry": "Ag", "area_percent_of_strongest": 5, "kinetic_energy_and_motion": "O 73%, Ge 22%; bends GeO₄ groups"}, {"frequency_cm-1": 421, "symmetry": "Bg", "area_percent_of_strongest": 3, "kinetic_energy_and_motion": "O 80%, Ge 15%; bends GeO₄ groups"}, {"frequency_cm-1": 668, "symmetry": "Ag", "area_percent_of_strongest": 7, "kinetic_energy_and_motion": "O 83%, Ge 17%; stretches Ge–O antisymmetrically"}, {"frequency_cm-1": 682, "symmetry": "Bg", "area_percent_of_strongest": 10, "kinetic_energy_and_motion": "O 83%, Ge 17%; stretches Ge–O antisymmetrically"}, {"frequency_cm-1": 711, "symmetry": "Ag", "area_percent_of_strongest": 14, "kinetic_energy_and_motion": "O 82%, Ge 18%; stretches Ge–O antisymmetrically"}, {"frequency_cm-1": 717, "symmetry": "Bg", "area_percent_of_strongest": 4, "kinetic_energy_and_motion": "O 81%, Ge 19%; stretches Ge–O antisymmetrically"}, {"frequency_cm-1": 745, "symmetry": "Ag", "area_percent_of_strongest": 61, "kinetic_energy_and_motion": "O 88%; stretches Ge–O"}, {"frequency_cm-1": 760, "symmetry": "Bg", "area_percent_of_strongest": "<1", "kinetic_energy_and_motion": "O 91%; stretches Ge–O"}, {"frequency_cm-1": 780, "symmetry": "Ag", "area_percent_of_strongest": 100, "kinetic_energy_and_motion": "O 93%; stretches Ge–O"}, {"frequency_cm-1": 782, "symmetry": "Bg", "area_percent_of_strongest": "<1", "kinetic_energy_and_motion": "O 89%; stretches Ge–O"}], "optical_modes_by_where_symmetry_allows_them": {"Raman": "21Ag + 21Bg", "infrared": "20Au + 19Bu"}, "mean_electronic_permittivity": 3.22}, "ground_state": {"method": "r²SCAN", "program": "dft", "energy_above_hull_meV_per_atom": 0, "magnetic_order": "none"}, "notes_on_the_results": {"notes": ["In the vibration at 780 cm⁻¹, with the largest move of an atom taken as 0.1 Å, the first-order changes of length include +0.01 to +0.11 Å for Ge–O (1.73 to 1.78 Å long, and changing most at 1.73) and −0.10 to 0.00 Å for Sr–O (2.38 to 2.80 Å long, and changing most at 2.38).", "A separate calculation of its harmonic spectrum, by frozen waves, found no imaginary mode at its own wavevectors."]}, "run_times": {"this_property": ["r²SCAN DFPT Γ-point phonons, permittivity and Born charges with their ground state (28 atoms, 24 k-points, further k-points of its own for the field's response): 3.1 min on 4 vCPUs (Intel Xeon 6975P-C).", "r²SCAN DFPT Raman tensors and χ⁽²⁾ with their ground state (28 atoms, 18 k-points, 24-point k-mesh for the density and further k-points of its own for the field's response): 1.9 min on 16 vCPUs (AMD EPYC).", "Together these used 42 vCPU-minutes."]}}